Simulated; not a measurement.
{"formula": "KLiHfCl6", "space_group": "P-31c", "property": "electric field gradients and quadrupole couplings", "method": {"name": "r²SCAN+rVV10", "program": "dft", "known_error": "In our tests on 74 crystals, 83 quadrupole couplings of various elements lay typically 10% from the measured ones, and within 25% four times in five, though small ones can be far off."}, "notes": ["The gradients are for atoms at rest. Vzz is the tensor's principal value of largest size. A coupling is the size of eQVzz/h, for the isotope's tabulated quadrupole moment Q (Stone, IAEA, INDC(NDS)-0833, 2021).", "Spin–orbit coupling is left out, which can move the gradients at and beside Hf. In our tests it moved some heavy elements' by next to nothing, and Bi's in Bi₂Se₃ by over half.", "The remaining notes are on the crystal's structure and ground state.", "The gap of a halide in r²SCAN+rVV10 is typically 25 to 35% too narrow, by our tests."], "structure": {"cell": {"a": 6.496, "c": 13.368}, "sites": [["K", "2b", 0, 0, 0], ["Li", "2c", "1/3", "2/3", 0.25], ["Hf", "2d", "2/3", "1/3", 0.25], ["Cl", "12i", 0.0109, 0.3745, 0.6439]], "relaxed_in": "r²SCAN+rVV10", "starting_structure": "a calculated one from the Alexandria database"}, "values": {"sites": {"K": {"Vzz_1e21_V_per_m2": -0.72, "asymmetry": 0.0, "isotope": "39K", "quadrupole_coupling_size_MHz": 1.05, "highest_NQR_line_MHz": 0.525}, "Li": {"Vzz_1e21_V_per_m2": 0.0}, "Hf": {"Vzz_1e21_V_per_m2": -1.04, "asymmetry": 0.0, "isotope": "177Hf", "quadrupole_coupling_size_MHz": 84.4, "highest_NQR_line_MHz": 18.1}, "Cl": {"Vzz_1e21_V_per_m2": 6.21, "asymmetry": 0.26, "Vzz_axis": "towards a neighbouring Hf", "isotope": "35Cl", "quadrupole_coupling_size_MHz": 12.3, "highest_NQR_line_MHz": 6.2}}}, "ground_state": {"method": "r²SCAN+rVV10", "program": "dft", "energy_above_hull_meV_per_atom": 18, "magnetic_order": "none"}, "notes_on_the_results": {"notes": ["By Löwdin's projections, Cl's p orbital along the axis of Vzz holds 1.76 electrons, and the two across it 1.88 each on average. These counts move charge from anions to cations, so they compare only between sites with like neighbours, and to about 0.03 electron. In our tests an imbalance of under 0.2 electron followed the gradient poorly.", "At Li, Vzz is under 0.005 in size, and is counted as zero."]}, "run_times": {"this_property": ["r²SCAN+rVV10 single point with electric field gradients (18 atoms, 108 k-points): 7 s on 16 vCPUs (AMD EPYC).", "r²SCAN+rVV10 single point (18 atoms, 108 k-points): 17 s on 16 vCPUs (Intel Xeon).", "Together these used 6.4 vCPU-minutes."]}}